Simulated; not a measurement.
{"formula": "Eu2Ge", "space_group": "Pnma", "property": "plasma frequency and Fermi velocity", "method": {"name": "r²SCAN", "program": "The DFT code and BoltzTraP2 26.3.1", "known_error": "In our tests on 28 metals, its plasma frequencies missed the measured ones by 13% in the median and were mostly too high, most of all in the magnets Fe and FeSn, at 1.7 and 2.6 times the measured."}, "notes": ["BoltzTraP2 interpolated the bands from 690 irreducible k-points. The sums over the Fermi surface are at 300 K, without spin–orbit coupling. The plasma frequency is Drude's, unscreened. All electrons are taken to have one mean free path λ, which isn't calculated. Correlations that make electrons heavier are left out.", "These are the figures of the magnetic order that is given, and can change much with that order.", "The remaining notes are on the crystal's structure and ground state.", "r²SCAN puts Eu's filled 4f levels too high, which narrows the gap of a compound of divalent Eu or closes it, and its volume can be 5% too small.", "r²SCAN can choose the wrong magnetic order in a metal."], "caution": "Some of these results are doubtful; see the notes after them.", "values": {"plasma_frequency_eV": 0.64, "rms_fermi_velocity_1e5_m_per_s": 1.63, "resistivity_times_mean_free_path_1e-16_ohm_m2": 216, "lowest_plasma_frequency_eV": 0.61, "highest_plasma_frequency_eV": 0.7, "resistivity_times_mean_free_path_along_best_axis_1e-16_ohm_m2": 204, "resistivity_times_mean_free_path_along_worst_axis_1e-16_ohm_m2": 234, "spin_polarisation_of_current_percent": 100}, "structure": {"cell": {"a": 7.693, "b": 4.928, "c": 9.433}, "sites": [["Eu", "4c", 0.0249, 0.25, 0.1787], ["Eu", "4c", 0.1522, 0.25, 0.5765], ["Ge", "4c", 0.2467, 0.25, 0.8922]], "relaxed_in": "r²SCAN", "starting_structure": "a measured one from the Crystallography Open Database"}, "ground_state": {"method": "r²SCAN", "program": "dft", "energy_above_hull_meV_per_atom": 0, "magnetic_order": "ferromagnetic"}, "notes_on_the_results": {"notes": ["The plasma frequency is 0.70 eV along c, 0.61 along a and 0.61 along b, with a root mean square of 0.64.", "The resistivity times λ is 204 × 10⁻¹⁶ Ω m² along c, 211 along a and 234 along b, with a harmonic mean of 216.", "The mean plasma frequency is 0.64 eV for the majority spin and 0.00 eV for the minority spin, which add in squares. In these sums the two spins have 0.18 and 0.00 states per eV and atom. With one relaxation time, the current's spin polarisation is 100%, in favour of the majority spin.", "In this method it has few carriers, whose number rests on a slight overlap of the bands, so these figures are only rough."]}, "run_times": {"this_property": ["r²SCAN single point with band energies, 12 runs (12 atoms, 240 k-points, spin-polarised): from 47 s (bands at 45 k-points) to 98 s (bands at 230 k-points) on 16 vCPUs (AMD EPYC), summing to 15 min.", "BoltzTraP2, band interpolation and Boltzmann transport, 4 runs (12 atoms): from 7 s (49 bands, 45 irreducible k-points) to 13 s (50 bands, 690 irreducible k-points) on 4 vCPUs (AMD EPYC), summing to 37 s.", "Together these used 3.9 vCPU-hours."]}}